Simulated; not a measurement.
{"formula": "GdYbSe3", "space_group": "Cmcm", "property": "band gap", "method": {"name": "HSE06, without phonons or spin–orbit coupling", "program": "dft", "known_error": "We have no test on such magnets, and in our tests on 44 magnetic insulators of 3d metals HSE06 missed the measured gap by 0.7 eV on average."}, "notes": ["Whether the gap is direct is judged in the zone of the magnetic cell, which is twice as large as the crystal's primitive cell and folds its bands.", "HSE06 with spin–orbit coupling isn't set up here for magnets.", "Spin–orbit coupling, which is left out, splits a partly filled f shell, and may change this gap markedly.", "The remaining notes are on the crystal's structure and ground state.", "r²SCAN binds trivalent Yb too weakly, by about 0.6 eV for each Yb atom beyond its usual error, and divalent YbCl₂ by 0.4, in our tests against measurement. It also puts Yb's filled 4f levels too high, which narrows the gap of a compound of divalent Yb or closes it.", "r²SCAN+rVV10 can give a metal moments that are too large, or that the real one lacks, and can choose the wrong order."], "caution": "The crystal's structure or ground state is in some doubt; see the notes after the results.", "structure": {"cell": {"a": 3.961, "b": 13.041, "c": 9.836}, "sites": [["Gd", "4c", 0, 0.2506, 0.25], ["Yb", "4a", 0, 0, 0], ["Se", "4c", 0, 0.9077, 0.25], ["Se", "8f", 0, 0.3537, 0.5692]], "relaxed_in": "r²SCAN+rVV10", "starting_structure": "a guess, made by putting other elements into another crystal's structure, and relaxing or resizing it with learned potentials"}, "values": {"band_gap_eV": 0.97, "gap_type": "indirect", "least_direct_gap_eV": 1.09, "band_gap_with_spin_orbit_eV": null}, "ground_state": {"method": "r²SCAN+rVV10", "program": "dft", "energy_above_hull_meV_per_atom": 43, "band_gap_eV": 0.0, "band_gap_with_spin_orbit_eV": 0.0, "magnetic_order": "antiferromagnetic"}, "notes_on_the_results": {"notes": ["The structure was relaxed as a metal's, since r²SCAN+rVV10 leaves it no gap.", "The remaining notes are on the crystal's structure and ground state.", "With an open 4f shell on Yb, the crystal may really have a gap: in our tests r²SCAN left none in NaYbS₂, to which HSE06 gave 2.2 eV.", "Spin–orbit coupling takes the ground state's density of states at the Fermi level from 0.36 to 0.49 per eV per atom."]}, "run_times": {"this_property": ["HSE06 single point with band energies, with its SCF unconverged (20 atoms, 36 k-points, bands at 8 k-points, spin-polarised): 6.5 min on 32 vCPUs (Intel Xeon).", "HSE06 single point with band energies, 2 runs (20 atoms, 36 k-points, bands at 8 k-points, spin-polarised): 1.9 to 2.6 h each on 32 vCPUs (Intel Xeon).", "PBEsol+U single point, 2 runs (20 atoms, 6 k-points, spin-polarised): 1.8 to 2.5 min each on 4 vCPUs (Intel Xeon).", "PBEsol+U single point (20 atoms, 6 k-points, spin-polarised): 85 s on 16 vCPUs (Intel Xeon).", "PBEsol+U search for the lowest filling of the orbitals (20 atoms, 6 k-points, spin-polarised, light settings): 2.0 min on 4 vCPUs (Intel Xeon).", "Together these used 150 vCPU-hours."]}}